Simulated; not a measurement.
{"formula": "Na2Ba3Cr4F20", "space_group": "P2_1/c", "property": "effective masses", "method": {"name": "r²SCAN+U without spin–orbit coupling or phonons, as the bare bands' conductivity masses, averaged over each edge's carriers at 300 K", "program": "The DFT code and BoltzTraP2 26.3.1"}, "notes": ["A carrier's mass is the harmonic mean over directions.", "The distance to the next band is the least at one k-point, among the states within 0.1 eV of the edge.", "A density-of-states mass is that of one band with both spins which would hold as many carriers.", "The moments are held in their order, which a real crystal may have lost at 300 K. Another order, even of nearly the same energy, can halve or double a heavy mass.", "Values are capped at 50 mₑ. A heavier mass is only rough, and the interpolation's noise can make it far too light.", "These masses can depend strongly on the U, and with the same U two codes differed by a quarter in one of our tests. Real carriers in such a crystal may hop as small polarons, which are left out.", "The remaining notes are on the crystal's structure and ground state.", "In our tests on five chlorides and bromides, the gap in r²SCAN with a U was up to 1.5 eV too narrow. We have tested no fluoride, whose gap may be several eV too narrow.", "r²SCAN+U can choose the wrong magnetic order, or give one to a crystal that really has none."], "caution": "Some of these results are doubtful; see the notes after them.", "structure": {"cell": {"a": 5.408, "b": 20.694, "c": 9.007, "beta": 126.14}, "sites": [["Na", "4e", 0.2006, 0.0904, 0.7229], ["Ba", "2a", 0, 0, 0], ["Ba", "4e", 0.0282, 0.223, 0.0036], ["Cr", "4e", 0.3122, 0.6034, 0.2897], ["Cr", "4e", 0.5011, 0.6382, 0.9702], ["F", "4e", 0.1022, 0.0981, 0.4355], ["F", "4e", 0.1167, 0.6781, 0.8615], ["F", "4e", 0.1681, 0.6117, 0.4352], ["F", "4e", 0.2795, 0.1076, -0.0052], ["F", "4e", 0.3018, 0.5671, 0.8094], ["F", "4e", 0.2994, 0.2104, 0.3707], ["F", "4e", 0.3174, 0.512, 0.3139], ["F", "4e", 0.3314, 0.6942, 0.2742], ["F", "4e", 0.4622, 0.1782, 0.7054], ["F", "4e", 0.4814, 0.592, 0.1515]], "relaxed_in": "r²SCAN+U (U = 1 eV on Cr)", "starting_structure": "a measured one from the Crystallography Open Database"}, "values": {"electron_mass_mₑ": 24, "electron_masses_by_direction_mₑ": {"at 4° from a": 8.8, "at 4° from the normal to the ab plane": "over 50", "along b": "over 50"}, "electron_density_of_states_mass_mₑ": 16, "effective_density_of_conduction_states_at_300_K_per_cm3": 1.6e+21, "conduction_bottom_at": "Γ", "distance_to_the_next_conduction_band_of_its_spin_eV": 0.0, "distance_to_the_conduction_bottom_of_the_other_spin_eV": 0.95, "hole_mass_mₑ": "over 50", "hole_masses_by_direction_mₑ": {"at 3° from c": 25, "along b": "over 50", "at 3° from the normal to the bc plane": "over 50"}, "hole_density_of_states_mass_mₑ": 17, "effective_density_of_valence_states_at_300_K_per_cm3": 1.7e+21, "valence_top_at": "Γ", "distance_to_the_next_valence_band_of_its_spin_eV": 0.0, "distance_to_the_valence_top_of_the_other_spin_eV": 2.19}, "ground_state": {"method": "r²SCAN+U", "program": "dft", "energy_above_hull_meV_per_atom": 0, "magnetic_order": "ferromagnetic", "kind_of_order_is_decided_in_this_method": false}, "notes_on_the_results": {"notes": ["Electrons, whose edge lies at Γ: 8.81 mₑ at 4° from a, 81 at 4° from the normal to the ab plane and 720 along b, with a harmonic mean of 23.6. Their density-of-states mass, that of one band with both spins which would hold as many carriers as all their valleys do, is 16.0 mₑ. Two bands of one spin meet at the edge, to within 5 meV. The other spin's edge lies about 0.95 eV higher.", "Holes, whose edge lies at Γ: 24.9 mₑ at 3° from c, 130 along b and 170 at 3° from the normal to the bc plane, with a harmonic mean of 56. Their density-of-states mass, that of one band with both spins which would hold as many carriers as all their valleys do, is 16.5 mₑ. At the edge's own wavevector, the next band of its spin lies 0.02 eV lower. Among the states within 0.1 eV of the edge, that vertical distance falls to zero. The other spin's edge lies about 2.19 eV lower.", "A check of the slopes at some points suggests that the interpolation makes the holes about 9% too heavy.", "The remaining notes are on the crystal's structure and ground state.", "The magnetic order is undecided, since the lowest states are too close to rank with confidence."], "on_the_method": {"known_error": "We have no test on magnets or on bands as narrow as its electrons' and holes', whose masses depend strongly on the functional and the U, and whose real carriers often hop as small polarons."}}, "run_times": {"this_property": ["r²SCAN+U single point with band energies, 7 runs (58 atoms, 48 k-points, spin-polarised): from 1.9 min (bands at 38 k-points) to 5.6 min (bands at 160 k-points) on 16 vCPUs (AMD EPYC), summing to 29 min.", "BoltzTraP2, band interpolation and Boltzmann transport (58 atoms, 32 bands, 137 irreducible k-points): 6 s on 4 vCPUs (AMD EPYC).", "Together these used 7.7 vCPU-hours."]}}